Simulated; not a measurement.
{"formula": "NbFeAs", "space_group": "F-43m", "property": "elastic stiffness", "method": {"name": "r²SCAN, from the stresses under strains of about 1% with the atoms relaxed, at 0 K", "program": "dft", "known_error": "In our tests of r²SCAN on semiconductors and insulators without moments, the bulk modulus was typically 6% from the measured one (167 crystals), and the shear modulus 4%, mostly too high (57)."}, "notes": ["The constants are the independent ones, in Voigt's notation.", "The first three moduli are a polycrystal's, as Hill's means of Reuss's and Voigt's bounds, and they give the sound speeds and the Debye temperature. The hydrostatic bulk modulus is a single crystal's, in the limit of zero pressure. The minimum conductivity is Cahill's estimate of what vibrations alone would carry in the same solid fully disordered, at high temperature, and isn't the crystal's.", "An elastically stable crystal can still have unstable vibrations.", "The remaining notes are on the crystal's structure and ground state.", "r²SCAN puts the magnetic metals Cr, Fe and Co too low in energy beside many of their compounds, so one that has been made can seem unstable, most of all where that element is among its competing phases."], "structure": {"cell": {"a": 5.663}, "sites": [["Nb", "4a", 0, 0, 0], ["Fe", "4c", 0.25, 0.25, 0.25], ["As", "4b", 0.5, 0.5, 0.5]], "relaxed_in": "r²SCAN", "starting_structure": "a calculated one from the Alexandria database"}, "values": {"bulk_modulus_GPa": 202, "shear_modulus_GPa": 105, "young_modulus_GPa": 269, "poisson_ratio": 0.28, "elastically_stable": true, "elastic_constants_GPa": {"C11": 356, "C12": 126, "C44": 99.4}, "density_g_per_cm3": 8.18, "hydrostatic_bulk_modulus_GPa": 202, "bulk_modulus_bounds_GPa": [202, 202], "shear_modulus_bounds_GPa": [105, 106], "universal_anisotropy_index": 0.02, "bulk_over_shear_modulus": 1.92, "young_moduli_along_x_y_z_GPa": [290, 290, 290], "linear_compressibilities_along_x_y_z_per_TPa": [1.65, 1.65, 1.65], "longitudinal_sound_speed_km_per_s": 6.47, "transverse_sound_speed_km_per_s": 3.59, "mean_sound_speed_km_per_s": 4.0, "debye_temperature_K": 481, "minimum_lattice_thermal_conductivity_W_per_m_K": 1.2}, "ground_state": {"method": "r²SCAN", "program": "dft", "energy_above_hull_meV_per_atom": 79, "magnetic_order": "none"}, "notes_on_the_results": {"notes": ["The remaining notes are on the crystal's structure and ground state.", "At its size, the gap in r²SCAN is typically 20 to 40% too narrow, by our tests, and can be under half the real one."]}, "run_times": {"this_property": ["r²SCAN relaxation in a fixed cell for the elastic constants, 2 runs (3 atoms, 10×10×10 k-mesh, 4 steps): 23 to 39 s each on 4 vCPUs (Intel Xeon)."]}}